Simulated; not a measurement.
{"formula": "Pb3(IO3)2Cl4", "space_group": "C2/c", "property": "effective masses", "method": {"name": "r²SCAN without spin–orbit coupling or phonons, as the bare bands' conductivity masses, averaged over each edge's carriers at 300 K", "program": "The DFT code and BoltzTraP2 26.3.1"}, "notes": ["A carrier's mass is the harmonic mean over directions.", "The distance to the next band is the least at one k-point, among the states within 0.1 eV of the edge.", "Spin–orbit coupling on its heavy atoms can change the masses markedly.", "Coordinates of k are in the reciprocal axes of the conventional cell.", "The remaining notes are on the crystal's structure and ground state.", "The gap in r²SCAN is typically 20 to 30% too narrow, by our tests.", "With spin–orbit coupling a gap in r²SCAN is usually too narrow, so it needn't be nearer the real one than the gap without."], "caution": "Some of these results are doubtful; see the notes after them.", "structure": {"cell": {"a": 15.474, "b": 7.454, "c": 12.037, "beta": 118.14}, "sites": [["Pb", "4e", 0, 0.174, 0.25], ["Pb", "8f", 0.1972, 0.1423, 0.6765], ["I", "8f", 0.0529, 0.2827, 0.9722], ["Cl", "8f", 0.1227, 0.4551, 0.7681], ["Cl", "8f", 0.2055, 0.0469, 0.3931], ["O", "8f", 0.0054, 0.0856, 0.6223], ["O", "8f", 0.0393, 0.3166, 0.4765], ["O", "8f", 0.1494, 0.1827, 0.1147]], "relaxed_in": "r²SCAN", "starting_structure": "a calculated one from the Materials Project"}, "values": {"electron_mass_mₑ": 1.8, "electron_masses_by_direction_mₑ": {"at 2° from c": 0.94, "along b": 2.5, "at 2° from the normal to the bc plane": 5.0}, "electron_density_of_states_mass_mₑ": 2.1, "effective_density_of_conduction_states_at_300_K_per_cm3": 7.6e+19, "conduction_bottom_at": "zone-boundary point k = (1, 0, 0)", "distance_to_the_next_conduction_band_eV": 0.14, "hole_mass_mₑ": 3.1, "hole_masses_by_direction_mₑ": {"at 15° from a": 2.3, "along b": 2.9, "at 15° from the normal to the ab plane": 5.1}, "hole_density_of_states_mass_mₑ": 4.5, "effective_density_of_valence_states_at_300_K_per_cm3": 2.4e+20, "valence_top_at": "near k = (1, 0.23, 0)", "distance_to_the_next_valence_band_eV": 0.0}, "ground_state": {"method": "r²SCAN", "program": "dft", "energy_above_hull_meV_per_atom": 0, "magnetic_order": "none"}, "notes_on_the_results": {"notes": ["The remaining notes are on the crystal's structure and ground state.", "The ground state's band edges weren't searched for again with spin–orbit coupling, so its gap with that may be too wide."], "on_the_method": {"known_error": "We have no test on bands as narrow as its holes', whose masses depend strongly on the functional, and whose real carriers often hop as small polarons."}}, "run_times": {"this_property": ["r²SCAN single point with band energies, 6 runs (30 atoms, 18 k-points): from 12 s (bands at 16 k-points) to 73 s (bands at 320 k-points) on 16 vCPUs (AMD EPYC), summing to 4.1 min.", "BoltzTraP2, band interpolation and Boltzmann transport (30 atoms, 12 bands, 499 irreducible k-points): 15 s on 4 vCPUs (Intel Xeon).", "Together these used 66 vCPU-minutes."]}}